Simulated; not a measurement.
{"formula": "K2NaMnF6", "space_group": "I4/mmm", "property": "orbital make-up of the electronic states", "method": {"name": "r²SCAN+U (U = 1.7 eV on Mn), with Löwdin's projections of the states", "program": "our DFT code", "known_error": "In our tests on eleven compounds of Cr to Ni, VASP's U, which acts on other orbitals than our DFT code's, gave the d states 1 to 9 points more of the valence edge, in one made the lowest empty state another band's, and moved the d states' centre up by up to 0.4 eV and the anion's p down by up to 0.6 in the five where those were compared, while another choice of orbitals often changes a share by 10 to 60% of itself."}, "notes": ["Our DFT code projects the states on free atoms' orbitals, made orthogonal by Löwdin's method, and our own script averages over energy, so counts and shares are approximate.", "A shell's centre is the mean energy of the middle 80% of its filled states, over all its element's atoms, and its marks are the means around their 10% and 90% points. Its count includes its share of the bonds, so a formally empty shell has one too.", "What a shell has below the lowest energy that is counted, as in the 2s bands of N, O and F, is left out, so its count can be short.", "Energies are from the valence-band top, and states are counted down to −12 eV, or −17 for K 3p. A shell may have gaps between its marks, so its centre is a mean and needn't be a level. Weight in a distant band can pull a mark far out, and the centre too.", "The U lowers the filled states of the shell that it acts on and raises the empty ones, so these figures depend on its size.", "The shares of the highest filled and the lowest empty state are means over any states that are degenerate with them. Those within 0.3 eV can differ, since a flatter band nearby can outweigh that state.", "The rest of the states lies in shells that aren't named, such as most elements' outer s, or in no orbital, as between the atoms. Most metals' empty p shells aren't projected on, so their neighbours' counts and shares take in part of that weight.", "The remaining notes are on the crystal's structure and ground state.", "In our tests on five chlorides and bromides, the gap in r²SCAN with a U was up to 1.5 eV too narrow. We have tested no fluoride, whose gap may be several eV too narrow.", "r²SCAN+U can choose the wrong magnetic order, or give one to a crystal that really has none."], "caution": "The crystal's structure or ground state is in some doubt; see the notes after the results.", "structure": {"cell": {"a": 5.76, "c": 8.576}, "sites": [["K", "4d", 0, 0.5, 0.25], ["Na", "2a", 0, 0, 0], ["Mn", "2b", 0, 0, 0.5], ["F", "4e", 0, 0, 0.2573], ["F", "8h", 0.2712, 0.2712, 0]], "relaxed_in": "r²SCAN+U (U = 1.7 eV on Mn)", "starting_structure": "a calculated one from the Materials Project"}, "values": {"filled_shells": {"K 3p": {"electrons_per_atom": 6.0, "centre_eV": -12.02, "lower_mark_eV": -12.1, "upper_mark_eV": -12.0}, "Mn 3d": {"electrons_per_atom": 4.8, "centre_eV": -3.92, "lower_mark_eV": -6.1, "upper_mark_eV": -0.9}, "F 2p": {"electrons_per_atom": 5.7, "centre_eV": -3.72, "lower_mark_eV": -5.4, "upper_mark_eV": -2.5}}, "shares_within_0.3_eV_of_the_valence_band_top_percent": {"Mn 3d": 51, "F 2p": 46, "the rest": 3}, "shares_within_0.3_eV_of_the_conduction_band_bottom_percent": {"Mn 3d": 65, "F 2p": 31, "the rest": 4}, "shares_of_the_highest_filled_state_percent": {"Mn 3d": 50, "F 2p": 48, "the rest": 2}, "shares_of_the_lowest_empty_state_percent": {"Mn 3d": 66, "F 2p": 28, "the rest": 6}, "other_spins_edge_below_the_valence_band_top_eV": 2.3, "other_spins_edge_above_the_conduction_band_bottom_eV": 2.05, "top_and_bottom_have_opposite_spins": false}, "ground_state": {"method": "r²SCAN+U", "program": "our DFT code", "energy_above_hull_meV_per_atom": 0, "magnetic_order": "ferromagnetic", "kind_of_order_is_decided_in_this_method": false}, "notes_on_the_results": {"notes": ["The highest energy at which K 3p holds most of the states is −11.89 eV, and the next band begins 5.55 eV above that.", "The remaining notes are on the crystal's structure and ground state.", "The magnetic order is undecided, since the lowest states are too close to rank with confidence.", "The gap depends on the order: in r²SCAN+U and on the same k-points, another state, with opposed spins and no net moment, has a gap that is 0.17 eV wider.", "The electrons with a U may settle in several states, and this is the lowest that a search found in this cell."]}, "run_times": {"this_property": ["Our DFT code, r²SCAN+U single point with density of states (10 atoms, 6×6×6 k-mesh, 13×13×13 k-mesh for the density of states, spin-polarised): 23 s on 16 vCPUs (AMD EPYC)."]}}